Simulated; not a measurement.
{"formula": "MgCo2Sn4", "space_group": "R-3m", "property": "optical response and colour of a metal", "method": {"name": "r²SCAN", "program": "dft", "known_error": "In our tests on 21 metals, its reflectance near 633 nm missed the measured one by 4 percentage points in the median, but by 19 to 28 in copper, TiN and AuAl₂, and in an earlier test by 38 in VN."}, "notes": ["The spectrum is that of independent particles, without local fields or spin–orbit coupling. The free electrons' damping isn't calculated, but taken as 0.1 eV. The transitions between bands are smeared by 0.1 eV, and their lifetimes, which would smooth peaks and dips, are left out.", "A reflectance is a flat surface's at normal incidence, and the colour is that of its mirror reflection in daylight. They and ε are means over polarisations. The film is free-standing and has that mean ε, and the sunlight is AM1.5G. The sphere is far smaller than the wavelength, and a value for a range is a mean over photon energy. The dip is the lowest clear local minimum from 390 to 750 nm, and its place is only rough.", "The lowest plasmon is taken as the first energy at which ε₁ rises through zero with an ε₂ under 2, or under 5 if that zero is sharp. The strongest peak of energy loss can lie far higher. Over 8 eV ε₁ often grazes zero, so the plasmon can be many eV wide, and another zero could have counted. Its energy hasn't been tested against measurement.", "The remaining notes are on the crystal's structure and ground state.", "r²SCAN puts the magnetic metals Cr, Fe and Co too low in energy beside many of their compounds, so one that has been made can seem unstable, most of all where that element is among its competing phases. r²SCAN puts grey tin, the reference for Sn, about 0.1 eV per atom too far below white tin, the metal (against the real difference in Mehl et al., arXiv:2010.07168). So a metal's formation energy can be about 0.1 eV too high for each Sn atom, as our fit to measured intermetallics also finds, with a wide scatter. That changes its energy above the hull only where elemental Sn is a competing phase."], "structure": {"cell": {"a": 4.248, "c": 27.127}, "sites": [["Mg", "3a", 0, 0, 0], ["Co", "6c", 0, 0, 0.1002], ["Sn", "6c", 0, 0, 0.1996], ["Sn", "6c", 0, 0, 0.3988]], "relaxed_in": "r²SCAN", "starting_structure": "a calculated one from the Alexandria database"}, "values": {"unscreened_plasma_energy_of_free_electrons_eV": 4.63, "least_unscreened_plasma_energy_over_polarisations_eV": 2.44, "polarisation_of_plasmon_and_onset": "across c", "lowest_plasmon_eV": 14.97, "interband_onset_eV": null, "reflectance_percent": {"450 nm": 47, "550 nm": 47, "633 nm": 47, "650 nm": 48}, "permittivity_at_633_nm": {"ε1": 2.3, "ε2": 14}, "dip_in_reflectance": {"wavelength_nm": 430, "reflectance_percent": 46}, "interband_ε2": {"0.5 eV": 50, "0.75 eV": 43, "1 eV": 25, "1.25 eV": 21, "1.5 eV": 19, "2 eV": 14, "3 eV": 15, "5 eV": 8.8}, "colour_CIELAB": {"L*": 74, "a*": 0, "b*": -1, "C*": 1}, "sunlight_absorbed_by_an_opaque_piece_percent": 44, "daylight_through_a_10_nm_film_percent": 29, "width_of_hyperbolic_range_eV": 0.0, "absorption_of_a_small_sphere_in_water_um2_per_um3": {"400 to 700 nm": 15, "700 to 1350 nm": 6.8}, "mean_interband_ε2_from_800_to_2500_nm": 30}, "ground_state": {"method": "r²SCAN", "program": "dft", "energy_above_hull_meV_per_atom": 72, "magnetic_order": "none"}, "notes_on_the_results": {"notes": ["The free electrons' plasma energy is 4.63 eV (5.4 across c and 2.4 along c). The plasmon is given for light polarised across c, where the crystal conducts best. That polarisation's ε₁ first rises through zero at 2.17 eV, but with an ε₂ of 15 that is too damped to count as a plasmon. The lowest zero that is sharp, or has little loss, is the plasmon at 14.97 eV.", "For light polarised across c, the ε₂ of the transitions between bands is already over 1 at 0.3 eV, the lowest energy that is looked at, so no onset is given. A clear window, in which it stays under 1 just above the plasmon, is looked for only where the plasmon lies under 5 eV.", "At 633 nm, by axis, ε is −1.4 + 15i across c and 9.7 + 12i along c. Depending on the polarisation, it reflects 51% across c and 40% along c, a contrast of 11 points.", "The absorption of a small sphere of it in water has no strong, clear peak between 0.5 and 5 eV, but rises to 57 μm² per μm³ by 5 eV. The sphere's plasmon needs ε₁ near −3.5 and a small ε₂.", "From 1.42 eV to 2.16 eV, ε₁ is negative for one polarisation and positive for another, and that is the widest of several such stretches. But to count as hyperbolic it has to be larger in size than ε₂ in both, and no such range is 0.05 eV wide. Within that stretch it comes nearest at 1.64 eV, where ε is −6.0 + 17i across c and 3.8 + 11i along c."]}, "run_times": {"this_property": ["r²SCAN single point with independent-particle optics (7 atoms, 400 k-points, 103 bands, k·p interpolation between the k-points): 68 s on 4 vCPUs (AMD EPYC)."]}}